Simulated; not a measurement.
{"formula": "Ca2RhPt3Ge4", "space_group": "P-4m2", "property": "plasma frequency and Fermi velocity", "method": {"name": "r²SCAN", "program": "The DFT code and BoltzTraP2 26.3.1", "known_error": "In our tests on 28 metals, its plasma frequencies missed the measured ones by 13% in the median and were mostly too high, most of all in the magnets Fe and FeSn, at 1.7 and 2.6 times the measured."}, "notes": ["BoltzTraP2 interpolated the bands from 276 irreducible k-points. The sums over the Fermi surface are at 300 K, without spin–orbit coupling. The plasma frequency is Drude's, unscreened. All electrons are taken to have one mean free path λ, which isn't calculated. Correlations that make electrons heavier are left out."], "structure": {"cell": {"a": 4.179, "c": 10.517}, "sites": [["Ca", "2g", 0, 0.5, 0.2512], ["Rh", "1a", 0, 0, 0], ["Pt", "1b", 0.5, 0.5, 0], ["Pt", "2g", 0, 0.5, 0.634], ["Ge", "1c", 0.5, 0.5, 0.5], ["Ge", "1d", 0, 0, 0.5], ["Ge", "2g", 0, 0.5, 0.8687]], "relaxed_in": "r²SCAN", "starting_structure": "a calculated one from the Alexandria database"}, "values": {"plasma_frequency_eV": 4.32, "rms_fermi_velocity_1e5_m_per_s": 6.23, "resistivity_times_mean_free_path_1e-16_ohm_m2": 16.9, "lowest_plasma_frequency_eV": 1.99, "highest_plasma_frequency_eV": 5.1, "resistivity_times_mean_free_path_along_best_axis_1e-16_ohm_m2": 12.1, "resistivity_times_mean_free_path_along_worst_axis_1e-16_ohm_m2": 88.0}, "ground_state": {"method": "r²SCAN", "program": "dft", "energy_above_hull_meV_per_atom": 3, "magnetic_order": "none"}, "notes_on_the_results": {"notes": ["The plasma frequency is 5.10 eV in the ab plane and 1.99 along c, with a root mean square of 4.32. On their own k-mesh, these sums have 0.34 states per eV and atom at the Fermi level.", "The resistivity times λ is 12.1 × 10⁻¹⁶ Ω m² in the ab plane and 88.0 along c, with a harmonic mean of 16.9."]}, "run_times": {"this_property": ["r²SCAN single point with band energies (10 atoms, 256 k-points, bands at 50 k-points): 27 s on 4 vCPUs (AMD EPYC).", "r²SCAN single point with band energies, 4 runs (10 atoms, 256 k-points): from 16 s (bands at 126 k-points) to 31 s (bands at 320 k-points) on 16 vCPUs (AMD EPYC), summing to 1.7 min.", "BoltzTraP2, band interpolation and Boltzmann transport, 3 runs (10 atoms, 8 bands): from 5 s (50 irreducible k-points) to 8 s (276 irreducible k-points) on 4 vCPUs (AMD EPYC), summing to 20 s.", "Together these used 30 vCPU-minutes."]}}